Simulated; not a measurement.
{"formula": "HfTiAgAu", "space_group": "P4mm", "property": "electric field gradients and quadrupole couplings", "method": {"name": "r²SCAN", "program": "dft", "known_error": "These runs use the DFT code's usual PAW data, as the ground state did."}, "notes": ["The gradients are for atoms at rest. Vzz is the tensor's principal value of largest size. A coupling is the size of eQVzz/h, for the isotope's tabulated quadrupole moment Q (Stone, IAEA, INDC(NDS)-0833, 2021).", "Spin–orbit coupling is left out, which can move the gradients at and beside Hf and Au. In our tests it moved some heavy elements' by next to nothing, and Bi's in Bi₂Se₃ by over half.", "The gradients are those of the magnetic state, whose order, uneven filling of the orbitals or slight distortion can give a site a gradient or an asymmetry that the structure's symmetry forbids. Where it makes a site's atoms differ, the largest is given. An NQR line leaves out the hyperfine field of that order, which would split it."], "caution": "Some of these results are doubtful; see the notes after them.", "structure": {"cell": {"a": 3.407, "c": 6.258}, "sites": [["Hf", "1a", 0, 0, 0], ["Ti", "1b", 0.5, 0.5, 0.2806], ["Ag", "1a", 0, 0, 0.5065], ["Au", "1b", 0.5, 0.5, 0.7585]], "relaxed_in": "r²SCAN", "starting_structure": "a calculated one from the Alexandria database"}, "values": {"sites": {"Hf": {"Vzz_1e21_V_per_m2": 10.5, "asymmetry": 0.0, "isotope": "177Hf", "quadrupole_coupling_size_MHz": 860, "highest_NQR_line_MHz": 184}, "Ti": {"Vzz_1e21_V_per_m2": 2.0, "asymmetry": 0.0, "isotope": "49Ti", "quadrupole_coupling_size_MHz": 11.9, "highest_NQR_line_MHz": 2.55}, "Ag": {"Vzz_1e21_V_per_m2": -4.93, "asymmetry": 0.0}, "Au": {"Vzz_1e21_V_per_m2": -18.7, "asymmetry": 0.0, "Vzz_axis": "along c (towards a neighbouring Ti)", "isotope": "197Au", "quadrupole_coupling_size_MHz": 247, "highest_NQR_line_MHz": 123}}}, "ground_state": {"method": "r²SCAN", "program": "dft", "energy_above_hull_meV_per_atom": 39, "magnetic_order": "antiferromagnetic"}, "notes_on_the_results": {"notes": ["By Löwdin's projections in the DFT code, Au's d orbitals hold 9.57 electrons, and dxy + dx²−y² − (dxz + dyz)/2 − dz² is +0.03, with z along the axis of Vzz. These counts move charge from anions to cations, so they compare only between sites with like neighbours, and to about 0.03 electron. A positive imbalance makes Vzz more positive, but uneven p orbitals, which aren't counted, often outweigh it.", "The gradient at Au is less sure than the known error says. Those of linear gold(I) were 11 to 38% too small, and those of square-planar gold(III) up to 1.9 mm/s off, most of all where the measured one is near zero.", "At Hf, Ti and Ag, a coarser mesh of k-points may change the gradient by up to a quarter, or by 0.04 × 10²¹ V/m² where it is small.", "The remaining notes are on the crystal's structure and ground state.", "Only some starts reach its moments, and DFT often gives such a metal moments that the real one lacks, so this one's may not be real."]}, "run_times": {"this_property": ["r²SCAN single point with electric field gradients (8 atoms, 3,087 k-points, spin-polarised): 3.5 min on 16 vCPUs (Intel Xeon).", "r²SCAN single point with electric field gradients on a coarser k-mesh as a check (8 atoms, 1,600 k-points, spin-polarised): 7.5 min on 4 vCPUs (Intel Xeon).", "r²SCAN single point (8 atoms, 1,568 k-points, spin-polarised): 58 s on 16 vCPUs (AMD EPYC).", "Together these used 1.7 vCPU-hours."]}}